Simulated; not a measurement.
{"material": "amorphous Al₀.₈Si₀.₂O₀.₉₇N₀.₄₂ on Si", "family": "amorphous insulators on silicon, germanium and other cubic channels", "design": {"channel": "Si", "host": "Al", "guest": "Si", "share": 0.2, "nitrogen": 0.3}, "what": "one cell of amorphous Al₀.₈Si₀.₂O₀.₉₇N₀.₄₂", "formula": "Al42N22O52Si11", "method": "Quenched from the melt with the learned potential PET-MAD, which also gave the vibrations, and relaxed with its cell in r²SCAN (our DFT code). The gap with vibrations is from one snapshot, so its difference from the gap at rest is noisy. A gap is at Γ. It passes over one filled level for every 20 anions, and up to as many empty ones that are spread over fewer than ten atoms. Our DFT code is version 0.2.0, and VASP is version 6.6.1, in our patched build r10. PET-MAD gives forces in two ways, as the gradient of its energy and by a quicker direct prediction, which needn't agree with it. This cell was quenched with the gradient, and the glasses in the method's own check against measurements with the direct forces. The optical permittivity is from r²SCAN in VASP.", "check_against_measurements": {"summary": "This method failed its check, against internal photoemission from one group on 12 channels and photoemission from seven groups on silicon. Between channels, a change in the insulator's conduction edge over the channel's valence edge was 0.68 eV off (root mean square), where 0.5 was allowed and predicting no change gives 0.70. A change of insulator was 0.69 eV off for electrons, against 0.64, and 0.87 for holes, against 0.92. Without silica, both were about twice as far off as predicting no change. Against internal photoemission, the conduction edges of insulators other than silica lay 0.5 eV too low on silicon, on average, and 0.5 eV too high on germanium. Barriers for holes were 0.7 eV too high on average, and Al₂O₃'s and HfO₂'s on silicon 0.9 to 2.3 eV too high. Nine of the alloy channels weren't compared, SiGe among them. The channel's gap, which the barrier for electrons subtracts, is unchecked, as are the density, the permittivity and the bonds.", "properties": {}}, "caveats": ["By our own rule, a cell is partly crystallised if its cations' strongest Bragg peak is over half a perfect crystal's. Glassy ones have 0.15 to 0.4 of it, and some lie between.", "The hybrid's gaps of these glasses can miss those of real films by about 2 eV either way. Silica's is 9.9 eV against a measured 8.9 (Afanas'ev and Stesmans, 2000)."], "quench_ps": 13.8, "partly_crystallised": false, "density_g_cm3": 2.918, "optical_permittivity_zz": 3.065, "gap_ev": {"r2scan": 3.736, "hse06": 4.617, "dielectric_dependent_pbe0": 6.027, "dielectric_dependent_pbe0_with_vibrations": 5.727}, "cations": {"Al": {"anions_around": 4.262, "median_bond_angstrom": 1.847}, "Si": {"anions_around": 4.0, "median_bond_angstrom": 1.668}}, "largest_force_left_ev_angstrom": 0.018, "structure_from_learned_potential": {"lattice_angstrom": [[11.37, 0.0, 0.0], [0.0, 11.37, 0.0], [0.0, 0.0, 11.37]], "sites_fractional": [["Al", 0.1115, 0.0702, 0.375], ["Si", 0.167, 0.6493, 0.8888], ["Al", 0.9189, 0.4605, 0.5329], ["O", 0.0044, 0.8615, 0.7284], ["O", 0.5546, 0.5378, 0.4132], ["O", 0.8291, 0.0931, 0.7197], ["Al", 0.6969, 0.5274, 0.6359], ["O", 0.6209, 0.6658, 0.6665], ["N", 0.0192, 0.4114, 0.4068], ["O", 0.1283, 0.7671, 0.3321], ["Al", 0.9557, 0.2997, 0.2893], ["Al", 0.4848, 0.6275, 0.3099], ["O", 0.8048, 0.7787, 0.5986], ["N", 0.2076, 0.5601, 0.7794], ["Al", 0.6112, 0.1135, 0.3857], ["Al", 0.5799, 0.1973, 0.901], ["Al", 0.9025, 0.5637, 0.8304], ["O", 0.4379, 0.5966, 0.8657], ["Si", 0.6834, 0.0683, 0.6776], ["O", 0.6547, 0.7725, 0.8887], ["Si", 0.3589, 0.5457, 0.7624], ["Al", 0.0817, 0.502, 0.2757], ["N", 0.3118, 0.1923, 0.7156], ["Al", 0.9244, 0.2232, 0.7017], ["N", 0.0708, 0.1434, 0.0658], ["N", 0.5376, 0.775, 0.301], ["O", 0.2022, 0.7889, 0.8651], ["O", 0.6309, 0.9547, 0.3964], ["Si", 0.1257, 0.5108, 0.6597], ["N", 0.6567, 0.8764, 0.1249], ["N", 0.8293, 0.3503, 0.2107], ["Al", 0.9154, 0.4412, 0.1135], ["N", 0.9691, 0.5859, 0.1811], ["Si", 0.0682, 0.1742, 0.9208], ["O", 0.8653, 0.4672, 0.9616], ["Al", 0.2569, 0.8105, 0.0329], ["O", 0.4347, 0.8243, 0.9941], ["N", 0.4643, 0.5937, 0.1489], ["O", 0.4338, 0.0231, 0.5983], ["O", 0.3243, 0.7862, 0.1722], ["O", 0.6804, 0.1343, 0.5424], ["Al", 0.3499, 0.0481, 0.2639], ["Al", 0.5043, 0.7363, 0.8881], ["O", 0.8064, 0.7634, 0.3241], ["O", 0.0519, 0.1748, 0.6175], ["Al", 0.7023, 0.4871, 0.3605], ["Al", 0.0748, 0.2728, 0.4916], ["Al", 0.4189, 0.9914, 0.986], ["N", 0.6559, 0.3271, 0.3954], ["Al", 0.4192, 0.3047, 0.1079], ["Al", 0.3263, 0.9223, 0.5519], ["Al", 0.9222, 0.9842, 0.8019], ["O", 0.6398, 0.5193, 0.9874], ["O", 0.0723, 0.9519, 0.4653], ["Si", 0.29, 0.6479, 0.5216], ["O", 0.4584, 0.8, 0.7581], ["O", 0.3456, 0.6636, 0.3914], ["O", 0.453, 0.1315, 0.3676], ["Al", 0.6798, 0.8505, 0.284], ["O", 0.1879, 0.2641, 0.9269], ["O", 0.2058, 0.184, 0.442], ["Al", 0.682, 0.2849, 0.2297], ["Al", 0.3405, 0.2431, 0.3721], ["O", 0.9902, 0.7318, 0.5096], ["O", 0.369, 0.4025, 0.7535], ["O", 0.238, 0.6432, 0.0134], ["Al", 0.5253, 0.3983, 0.4739], ["Al", 0.9403, 0.7316, 0.6677], ["N", 0.3892, 0.6103, 0.628], ["Al", 0.0026, 0.71, 0.0719], ["Al", 0.7187, 0.2897, 0.5409], ["N", 0.8631, 0.3242, 0.5968], ["O", 0.8505, 0.7434, 0.0705], ["O", 0.0611, 0.366, 0.1723], ["O", 0.0958, 0.8366, 0.0763], ["Si", 0.4886, 0.7219, 0.6476], ["O", 0.4507, 0.9852, 0.157], ["Al", 0.6098, 0.0325, 0.1337], ["O", 0.3904, 0.0199, 0.8389], ["Al", 0.8337, 0.7093, 0.467], ["Al", 0.1316, 0.9995, 0.1002], ["N", 0.3132, 0.216, 0.2047], ["Si", 0.7263, 0.435, 0.9133], ["Si", 0.5884, 0.5076, 0.1255], ["O", 0.6931, 0.3001, 0.9129], ["O", 0.4619, 0.808, 0.5401], ["Al", 0.7187, 0.7861, 0.738], ["O", 0.756, 0.4939, 0.7821], ["Al", 0.2781, 0.7931, 0.3144], ["Al", 0.8202, 0.6581, 0.2], ["O", 0.6139, 0.4003, 0.6073], ["Al", 0.3096, 0.5456, 0.1221], ["N", 0.9837, 0.5524, 0.6779], ["Al", 0.4951, 0.8813, 0.4095], ["O", 0.2221, 0.7813, 0.5419], ["O", 0.8383, 0.9341, 0.9141], ["N", 0.3409, 0.9266, 0.3862], ["O", 0.5658, 0.0706, 0.9904], ["Al", 0.4867, 0.8098, 0.1492], ["O", 0.2641, 0.9692, 0.0221], ["O", 0.1578, 0.3719, 0.629], ["Al", 0.7505, 0.8407, 0.9966], ["O", 0.2189, 0.9662, 0.6606], ["O", 0.1808, 0.0169, 0.2473], ["O", 0.6753, 0.9298, 0.6952], ["N", 0.7902, 0.553, 0.4912], ["Al", 0.1447, 0.9063, 0.7826], ["O", 0.1766, 0.5668, 0.5366], ["O", 0.4399, 0.2571, 0.9508], ["N", 0.6949, 0.5647, 0.2183], ["Al", 0.1824, 0.273, 0.1069], ["O", 0.9988, 0.1774, 0.3715], ["O", 0.2977, 0.3997, 0.0664], ["Al", 0.313, 0.3247, 0.6202], ["O", 0.2203, 0.5444, 0.2437], ["Si", 0.0953, 0.8142, 0.4591], ["O", 0.9708, 0.2509, 0.8473], ["N", 0.0795, 0.0516, 0.8273], ["Al", 0.1705, 0.1109, 0.694], ["O", 0.0284, 0.6353, 0.9246], ["N", 0.6711, 0.1282, 0.2381], ["Si", 0.433, 0.0894, 0.7227], ["Al", 0.3225, 0.2838, 0.8547], ["N", 0.5735, 0.1445, 0.7489], ["O", 0.8471, 0.7039, 0.7935], ["N", 0.3782, 0.3513, 0.4816], ["N", 0.5594, 0.3634, 0.1541]]}, "structure_after_r2scan": {"lattice_angstrom": [[11.324, 0.016, -0.05], [0.016, 11.508, 0.036], [-0.05, 0.036, 11.277]], "sites_fractional": [["Al", 0.1114, 0.0703, 0.3745], ["Si", 0.1676, 0.6506, 0.8894], ["Al", 0.917, 0.4584, 0.5325], ["O", 0.0046, 0.8618, 0.7291], ["O", 0.5496, 0.5413, 0.4135], ["O", 0.8299, 0.0925, 0.7184], ["Al", 0.6937, 0.529, 0.6358], ["O", 0.6199, 0.6671, 0.6675], ["N", 0.0171, 0.4073, 0.4058], ["O", 0.1262, 0.7712, 0.3316], ["Al", 0.9553, 0.2962, 0.2844], ["Al", 0.4782, 0.6287, 0.3073], ["O", 0.8028, 0.7797, 0.5979], ["N", 0.2078, 0.5613, 0.7805], ["Al", 0.611, 0.1061, 0.388], ["Al", 0.5818, 0.1987, 0.9016], ["Al", 0.9023, 0.5649, 0.8293], ["O", 0.4389, 0.5973, 0.8672], ["Si", 0.6836, 0.0684, 0.6776], ["O", 0.6549, 0.7731, 0.8901], ["Si", 0.3591, 0.5458, 0.7637], ["Al", 0.0826, 0.4966, 0.2753], ["N", 0.3129, 0.1941, 0.7141], ["Al", 0.9235, 0.2229, 0.7014], ["N", 0.0726, 0.1408, 0.0665], ["N", 0.5393, 0.7726, 0.3002], ["O", 0.203, 0.7889, 0.8654], ["O", 0.6319, 0.9501, 0.3977], ["Si", 0.1251, 0.5121, 0.66], ["N", 0.6587, 0.8805, 0.1266], ["N", 0.8317, 0.3397, 0.1976], ["Al", 0.9161, 0.4389, 0.1109], ["N", 0.9702, 0.5821, 0.18], ["Si", 0.0676, 0.1717, 0.921], ["O", 0.8668, 0.4675, 0.9591], ["Al", 0.258, 0.8104, 0.0332], ["O", 0.4365, 0.8267, 0.9949], ["N", 0.4626, 0.5862, 0.1495], ["O", 0.4351, 0.0236, 0.599], ["O", 0.327, 0.7885, 0.1735], ["O", 0.6792, 0.1353, 0.5407], ["Al", 0.3507, 0.0492, 0.2652], ["Al", 0.5047, 0.7357, 0.8912], ["O", 0.8074, 0.7591, 0.3228], ["O", 0.0526, 0.1779, 0.6179], ["Al", 0.6973, 0.4935, 0.3644], ["Al", 0.0739, 0.2712, 0.4893], ["Al", 0.4202, 0.9924, 0.9858], ["N", 0.6584, 0.3358, 0.3945], ["Al", 0.4195, 0.303, 0.1072], ["Al", 0.3279, 0.9238, 0.5531], ["Al", 0.9224, 0.984, 0.8014], ["O", 0.6392, 0.5163, 0.9869], ["O", 0.0706, 0.953, 0.4645], ["Si", 0.2873, 0.6511, 0.5219], ["O", 0.4556, 0.7985, 0.7604], ["O", 0.342, 0.6686, 0.391], ["O", 0.4536, 0.1309, 0.3703], ["Al", 0.6819, 0.8476, 0.2848], ["O", 0.1871, 0.2616, 0.925], ["O", 0.2062, 0.1834, 0.4412], ["Al", 0.6842, 0.2849, 0.2318], ["Al", 0.3416, 0.2421, 0.3716], ["O", 0.9898, 0.7344, 0.5109], ["O", 0.3686, 0.404, 0.754], ["O", 0.2394, 0.6436, 0.0152], ["Al", 0.5237, 0.401, 0.4716], ["Al", 0.9394, 0.7339, 0.669], ["N", 0.3882, 0.6112, 0.6283], ["Al", 0.0039, 0.7085, 0.073], ["Al", 0.7157, 0.2915, 0.5413], ["N", 0.8605, 0.3248, 0.5981], ["O", 0.851, 0.7423, 0.0714], ["O", 0.0637, 0.3641, 0.1715], ["O", 0.0965, 0.8352, 0.0769], ["Si", 0.4865, 0.7216, 0.6498], ["O", 0.4528, 0.9869, 0.1583], ["Al", 0.6141, 0.0355, 0.1352], ["O", 0.3912, 0.0214, 0.8383], ["Al", 0.8337, 0.7087, 0.468], ["Al", 0.1321, 0.9975, 0.1], ["N", 0.3142, 0.2139, 0.2042], ["Si", 0.7268, 0.4351, 0.9119], ["Si", 0.5875, 0.5031, 0.1261], ["O", 0.6941, 0.3017, 0.9091], ["O", 0.4609, 0.8089, 0.5424], ["Al", 0.7179, 0.7874, 0.7383], ["O", 0.7545, 0.4966, 0.7811], ["Al", 0.2756, 0.7979, 0.3139], ["Al", 0.8216, 0.6538, 0.1992], ["O", 0.6114, 0.4025, 0.6076], ["Al", 0.3088, 0.54, 0.1215], ["N", 0.9826, 0.5528, 0.6778], ["Al", 0.4963, 0.8768, 0.4098], ["O", 0.2206, 0.7834, 0.5435], ["O", 0.8386, 0.9337, 0.914], ["N", 0.3427, 0.9269, 0.3866], ["O", 0.5671, 0.0727, 0.9913], ["Al", 0.4879, 0.8207, 0.1509], ["O", 0.2648, 0.9677, 0.0217], ["O", 0.1582, 0.3753, 0.6296], ["Al", 0.7517, 0.8413, 0.9979], ["O", 0.2196, 0.968, 0.6603], ["O", 0.1823, 0.0158, 0.2482], ["O", 0.6754, 0.9313, 0.6959], ["N", 0.7889, 0.5551, 0.4932], ["Al", 0.1456, 0.9072, 0.7828], ["O", 0.1747, 0.5697, 0.5361], ["O", 0.4408, 0.2566, 0.9496], ["N", 0.6979, 0.5595, 0.2166], ["Al", 0.1824, 0.2698, 0.1059], ["O", 0.9987, 0.1763, 0.3696], ["O", 0.2967, 0.3968, 0.0641], ["Al", 0.3125, 0.3268, 0.6188], ["O", 0.2218, 0.5392, 0.2454], ["Si", 0.0938, 0.8168, 0.4599], ["O", 0.9685, 0.2476, 0.8486], ["N", 0.0798, 0.0506, 0.8269], ["Al", 0.1713, 0.1113, 0.6941], ["O", 0.0289, 0.6361, 0.9249], ["N", 0.6726, 0.1293, 0.243], ["Si", 0.434, 0.0915, 0.7224], ["Al", 0.322, 0.2849, 0.8542], ["N", 0.5749, 0.1453, 0.7485], ["O", 0.8468, 0.7042, 0.7941], ["N", 0.3769, 0.3522, 0.4786], ["N", 0.5598, 0.3605, 0.1536]]}, "run_times": ["r²SCAN and HSE06 on the channel's crystal in our DFT code (8 atoms): 26 s on 16 vCPUs (Intel Xeon).", "melt and quench of the insulator on the channel with PET-MAD, 10 runs (245 atoms): 683 to 1,136 s each on 16 vCPUs (AMD EPYC, Intel Xeon).", "r²SCAN relaxation of the stack in our DFT code, 10 runs (245 atoms): 133 to 313 s each on 16 vCPUs (Intel Xeon).", "melt, quench and vibrations of the glass with PET-MAD, on its energy's gradient, 6 runs (127 atoms): 3,241 to 4,919 s each on 4 vCPUs (AMD EPYC, Intel Xeon).", "r²SCAN relaxation of the glass in our DFT code, 6 runs (127 atoms): 77 to 167 s each on 16 vCPUs (AMD EPYC).", "levels of the glass in our DFT code, once with HSE06 and twice with dielectric-dependent PBE0, 6 runs (127 atoms): 122 to 222 s each on 16 vCPUs (AMD EPYC, Intel Xeon)."]}